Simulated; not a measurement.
{"defect": "a vacancy of Ga", "place": "1.6 Å into the GaN from interface 2, the N face, (000-1), of GaN against Al₀.₂₅Ga₀.₇₅N", "stack": "Al₀.₂₅Ga₀.₇₅N on GaN(0001)", "series": ["the Ga vacancy in a stack of Al₀.₂₅Ga₀.₇₅N on GaN(0001), by its depth at interface 2, the N face, (000-1), of GaN against Al₀.₂₅Ga₀.₇₅N"], "model": "The clean cell has 320 atoms and is 12.7 × 11.0 Å in the plane. It repeats 13 Å of GaN and 13 Å of Al₀.₂₅Ga₀.₇₅N, with no vacuum. The cell is a coherent (0001) superlattice of 13 Å of GaN and 13 Å of Al₀.₂₅Ga₀.₇₅N, with GaN's r²SCAN lattice constant in the plane (a = 3.184 Å). The Al₀.₂₅Ga₀.₇₅N is stretched by 0.7%. An alloy is ordered, so that each site's four neighbours have their sublattice's mean composition, and its band edges differ somewhat from a random one's. The stack has no carriers to screen its interfaces' polarisation charges, so each layer has a field, and there is no electron gas. It was built from the ideal lattices, and r²SCAN relaxed its atoms and its period.", "method": "Plane-wave PAW DFT in our DFT code, with waves that fade out about a cutoff of 510 eV and end at 561, the one k-point (¼, ¼, ¼) and 0.01 eV of Gaussian smearing. The meta-GGA r²SCAN and the screened hybrid HSE06 each relaxed all the atoms, at a fixed lattice. The learned potential PET-MAD, which knows no charge, relaxed 86 starts near this site and proposed 32 forms. Rough neutral single points, and then the relaxed states' orbitals, suggested which charges could be stable with the Fermi level between about -0.2 and 3.5 eV on HSE06's scale below. No charge past ±4 was tried, nor past ±2 in a cell that differs from the clean one only by an O atom or an added H. r²SCAN relaxed the likeliest forms, and some that were built by rule, with the charge +4, +3, +2, +1, 0, −1, −2 or −3. In each charge that it held, it also relaxed any new form among the lowest two that another learned potential found from those forms and 32 or more distortions. That search had two rounds, whose starts and forms are counted together, repeats included. The second had more and other distortions, and handed up to twice as many forms to r²SCAN. HSE06 relaxed the lowest of them and further starts, with the charge +4, +3, +2, +1, 0, −1, −2 or −3. Each charge's lowest state was then solved again, in every functional, with a free spin and a search for lower electronic states. A charge counts only if it stays at the defect. Its periodic images are removed by this study's own solution of Komsa and Pasquarello's model, with a Gaussian charge and a fitted dipole between layers of calculated permittivity, lined up at the far atoms. As a check, HSE06 relaxed each state again in a cell of twice the area, without that search. A layer's band edges are calculated apart, in the same functional on a k-mesh, and lined up by the potential at its inner atoms. They are the bulk material's, and lack a thin layer's confinement, though a monolayer's are those of the lone sheet. A crystal's have r²SCAN's shift from spin–orbit coupling, which nothing else has, and a glass's lie in the tails of its bands. No energy has vibrations or temperature.", "known_errors": "Against 10 measured levels of dangling bonds at Si and SiC under SiO₂, HSE06 was 0.58 eV off on average (28% of the gap). That failed our check, as it did no better between like cases than predicting no change. On Si its +1/0 levels were on average 0.31 eV too low (28%), and its 0/−1 levels 0.13 eV too high (12%). On SiC those of a C adatom over a second-layer C, which may not be the measured centre, were 2.01 eV too high (62%). Against 46 measured levels of main-group defects in bulk crystals, placed in the middle of such stacks' channels, HSE06 gave a value for 43, and was 0.13 eV off on average (7% of the gap). That missed our marks, but beat predicting no change between like cases. Against 24 measured levels of transition metals placed likewise, HSE06 was 0.18 eV off on average (13% of the gap). That passed our check. Against 7 measured valence offsets of heterojunctions, HSE06 was 0.12 eV off on average (23% of their size). That missed our marks, but beat predicting no change between like cases. HSE06's isotropic hyperfine couplings were a median of 22% from 9 measured ones. That missed our marks, but beat predicting no change between like cases. A 4×4 k-mesh moved r²SCAN's formation energies of seven defects by up to 0.03 eV (about 1%) in a stack on Si that is 12 Å wide, and a Si vacancy's by 0.18 eV (about 5%) in one of 11 Å. The search for forms had one round unless the method says two, and it can miss a lower one, above all in a glass. After one round, a harder search put some charge over 0.1 eV lower in r²SCAN in 18 of 70 random defects, by 0.55 eV on average (19% of those formation energies) and up to 1.3. After two, a third round did so in 8 of 50 others, by 0.47 eV on average (23% of those formation energies) and up to 1.0. A state with fewer than two unpaired electrons had our DFT code's light search for lower electronic states, and its standard one lowered none of 180 such states. In 139 defects, VASP's r²SCAN levels on the same structures differed by 0.02 eV on average (0.8% of the first layer's HSE06 gap).", "notes": ["In HSE06's charge +4, +3 and +2 a neighbouring N has moved into the vacant site and left its own, which makes another defect. So a level between such a charge and another joins two different defects.", "In charge +2 the atoms ended in different forms in HSE06 and r²SCAN, so part of their difference is one of structure.", "HSE06's charge +1 has opposed spins, and is a broken-symmetry state."], "conventions": "Edges, levels and orbitals count from each functional's own valence edge of GaN, where that layer comes nearest to the defect. A formation energy has the Fermi level there, and exchanges atoms with α-Ga. A solid element has its r²SCAN structure, a dense k-mesh, and no spin unless it's Cr, Mn, Fe, Co or Ni. A hybrid's energy for a metal is a doubtful zero, as the program often warned there of an unstable state, and its search lowered Co and Ni by 0.1 to 0.3 eV an atom. Atoms keep their numbers in the clean stack. The near atoms' places count from the defect's centre, with z across the layers. Each is at its periodic image nearest that, so a bond may cross the cell's edge. An IAO charge is an atom's charge in our DFT code's intrinsic atomic orbitals. A distortion includes any shift of whole layers against each other, which so small a cell can exaggerate.", "the_site_in_the_clean_stack_in_HSE06": {"atoms": [{"atom": "Ga21", "bonds_angstrom": ["N 1.944", "N 1.945", "N 1.950", "N 1.958"], "bond_angles_degrees": [108.6, 108.7, 109.7, 109.7, 110.1, 110.1], "iao_charge": 0.85}], "distances_between_its_neighbours_angstrom": [3.17, 3.17, 3.18, 3.18, 3.19, 3.2]}, "band_edges_eV": {"HSE06": {"GaN": {"valence": 0.0, "conduction": 3.21}, "Al₀.₂₅Ga₀.₇₅N": {"valence": -0.2, "conduction": 3.52}}, "HISS": {"GaN": {"valence": 0.0, "conduction": 4.06}, "Al₀.₂₅Ga₀.₇₅N": {"valence": -0.22, "conduction": 4.38}}, "TASK": {"GaN": {"valence": 0.0, "conduction": 3.11}, "Al₀.₂₅Ga₀.₇₅N": {"valence": -0.2, "conduction": 3.47}}, "r²SCAN": {"GaN": {"valence": 0.0, "conduction": 2.36}, "Al₀.₂₅Ga₀.₇₅N": {"valence": -0.19, "conduction": 2.7}}, "G₀W₀ from HSE06, in the bulk crystal, on HSE06's scale, with no like correction to the defect's levels": {"known_error": "G₀W₀'s edges aren't shown to be better than the hybrids'. It has no vertex terms or vibrations, its gap of Si is 1.41 eV, or 26% over the 1.12 measured at room temperature, and a start from r²SCAN made seven crystals' gaps 6 to 15% narrower.", "GaN": {"valence": -0.8, "conduction": 3.11}, "Al₀.₂₅Ga₀.₇₅N": {"valence": -1.03, "conduction": 3.45}}}, "lowest held charges as the Fermi level rises through the gap of GaN": {"HSE06": ["+4", "+3", "0", "−1", "−2", "−3"], "HISS": ["+4", "+3", "+1", "0", "−1", "−2", "−3"], "TASK": ["+3", "0", "−1", "−2", "−3"], "r²SCAN": ["+3", "0", "−1", "−2", "−3"]}, "charge_transition_levels": [{"charges": "+4/+3", "eV": {"HSE06": 0.05, "HISS": 0.47, "TASK": -0.51, "r²SCAN": -0.46}, "against GaN": {"in the gap": ["HSE06", "HISS"], "under the valence edge": ["TASK", "r²SCAN"]}, "in_HSE06": {"both_charges_can_be_the_lowest": true, "mass_weighted_distortion_angstrom_root_u": 1.9, "from the edges of GaN, eV": {"over_valence": 0.05, "under_conduction": 3.17}, "from the edges of Al₀.₂₅Ga₀.₇₅N, eV": {"over_valence": 0.24, "under_conduction": 3.47}, "at the fixed atoms of charge +4": {"vertical_level_eV": 0.74, "relaxation_energy_eV": 0.7}, "at the fixed atoms of charge +3": {"vertical_level_eV": -0.53, "relaxation_energy_eV": 0.57}, "eV in a cell of twice the area": 0.05}}, {"charges": "+3/+2", "eV": {"HSE06": 1.0, "HISS": 1.63, "TASK": 0.74, "r²SCAN": 0.43}, "against GaN": {"in the gap": ["HSE06", "HISS", "TASK", "r²SCAN"]}, "in_HSE06": {"both_charges_can_be_the_lowest": false, "mass_weighted_distortion_angstrom_root_u": 14.4, "note": "The two charges differ in their bonds, so the distortion and any relaxation energy include that rebonding, which may have a barrier.", "from the edges of GaN, eV": {"over_valence": 1.0, "under_conduction": 2.21}, "from the edges of Al₀.₂₅Ga₀.₇₅N, eV": {"over_valence": 1.2, "under_conduction": 2.52}, "at the fixed atoms of charge +3": {"vertical_level_eV": 2.06, "relaxation_energy_eV": 1.06}, "at the fixed atoms of charge +2": {"vertical_level_eV": -0.24, "relaxation_energy_eV": 1.24}, "eV in a cell of twice the area": 0.93}}, {"charges": "+3/0", "eV": {"HSE06": 0.87, "HISS": 1.11, "TASK": 0.13, "r²SCAN": 0.13}, "against GaN": {"in the gap": ["HSE06", "HISS", "TASK", "r²SCAN"]}, "in_HSE06": {"both_charges_can_be_the_lowest": true, "mass_weighted_distortion_angstrom_root_u": 11.5, "note": "The two charges differ in their bonds, so the distortion and any relaxation energy include that rebonding, which may have a barrier.", "from the edges of GaN, eV": {"over_valence": 0.87, "under_conduction": 2.34}, "from the edges of Al₀.₂₅Ga₀.₇₅N, eV": {"over_valence": 1.06, "under_conduction": 2.65}, "eV in a cell of twice the area": 0.83}}, {"charges": "+2/+1", "eV": {"HSE06": 0.89, "HISS": 0.25, "TASK": -0.38, "r²SCAN": -0.07}, "against GaN": {"in the gap": ["HSE06", "HISS"], "under the valence edge": ["TASK", "r²SCAN"]}, "in_HSE06": {"both_charges_can_be_the_lowest": false, "mass_weighted_distortion_angstrom_root_u": 12.0, "note": "The two charges differ in their bonds, so the distortion and any relaxation energy include that rebonding, which may have a barrier.", "from the edges of GaN, eV": {"over_valence": 0.89, "under_conduction": 2.32}, "from the edges of Al₀.₂₅Ga₀.₇₅N, eV": {"over_valence": 1.09, "under_conduction": 2.63}, "at the fixed atoms of charge +2": {"vertical_level_eV": 2.0, "relaxation_energy_eV": 1.11}, "eV in a cell of twice the area": 0.86}}, {"charges": "+1/0", "eV": {"HSE06": 0.71, "HISS": 1.44, "TASK": 0.04, "r²SCAN": 0.04}, "against GaN": {"in the gap": ["HSE06", "HISS", "TASK", "r²SCAN"]}, "in_HSE06": {"both_charges_can_be_the_lowest": false, "mass_weighted_distortion_angstrom_root_u": 1.5, "from the edges of GaN, eV": {"over_valence": 0.71, "under_conduction": 2.5}, "from the edges of Al₀.₂₅Ga₀.₇₅N, eV": {"over_valence": 0.91, "under_conduction": 2.81}, "at the fixed atoms of charge +1": {"vertical_level_eV": 1.07, "relaxation_energy_eV": 0.36}, "at the fixed atoms of charge 0": {"vertical_level_eV": 0.36, "relaxation_energy_eV": 0.35}, "eV in a cell of twice the area": 0.72}}, {"charges": "0/−1", "eV": {"HSE06": 1.33, "HISS": 1.56, "TASK": 0.84, "r²SCAN": 0.9}, "against GaN": {"in the gap": ["HSE06", "HISS", "TASK", "r²SCAN"]}, "in_HSE06": {"both_charges_can_be_the_lowest": true, "mass_weighted_distortion_angstrom_root_u": 1.7, "from the edges of GaN, eV": {"over_valence": 1.33, "under_conduction": 1.88}, "from the edges of Al₀.₂₅Ga₀.₇₅N, eV": {"over_valence": 1.53, "under_conduction": 2.19}, "at the fixed atoms of charge 0": {"vertical_level_eV": 1.91, "relaxation_energy_eV": 0.58}, "at the fixed atoms of charge −1": {"vertical_level_eV": 0.86, "relaxation_energy_eV": 0.47}, "eV in a cell of twice the area": 1.36}}, {"charges": "−1/−2", "eV": {"HSE06": 1.81, "HISS": 2.26, "TASK": 1.3, "r²SCAN": 1.33}, "against GaN": {"in the gap": ["HSE06", "HISS", "TASK", "r²SCAN"]}, "in_HSE06": {"both_charges_can_be_the_lowest": true, "mass_weighted_distortion_angstrom_root_u": 1.8, "from the edges of GaN, eV": {"over_valence": 1.81, "under_conduction": 1.4}, "from the edges of Al₀.₂₅Ga₀.₇₅N, eV": {"over_valence": 2.01, "under_conduction": 1.71}, "at the fixed atoms of charge −1": {"vertical_level_eV": 2.42, "relaxation_energy_eV": 0.61}, "at the fixed atoms of charge −2": {"vertical_level_eV": 1.26, "relaxation_energy_eV": 0.55}, "eV in a cell of twice the area": 1.83}}, {"charges": "−2/−3", "eV": {"HSE06": 2.23, "HISS": 2.69, "TASK": 1.74, "r²SCAN": 1.75}, "against GaN": {"in the gap": ["HSE06", "HISS", "TASK", "r²SCAN"]}, "in_HSE06": {"both_charges_can_be_the_lowest": true, "mass_weighted_distortion_angstrom_root_u": 1.8, "from the edges of GaN, eV": {"over_valence": 2.23, "under_conduction": 0.99}, "from the edges of Al₀.₂₅Ga₀.₇₅N, eV": {"over_valence": 2.42, "under_conduction": 1.29}, "at the fixed atoms of charge −2": {"vertical_level_eV": 2.93, "relaxation_energy_eV": 0.7}, "at the fixed atoms of charge −3": {"vertical_level_eV": 1.67, "relaxation_energy_eV": 0.55}, "eV in a cell of twice the area": 2.22}}], "U = E(q+1) + E(q−1) − 2E(q), in eV, by q": {"+3": {"HSE06": 0.96, "HISS": 1.16, "TASK": 1.25, "r²SCAN": 0.89}, "+2": {"HSE06": -0.11, "HISS": -1.38, "TASK": -1.12, "r²SCAN": -0.5}, "+1": {"HSE06": -0.18, "HISS": 1.19, "TASK": 0.42, "r²SCAN": 0.11}, "0": {"HSE06": 0.62, "HISS": 0.13, "TASK": 0.81, "r²SCAN": 0.86}, "−1": {"HSE06": 0.48, "HISS": 0.7, "TASK": 0.46, "r²SCAN": 0.43}, "−2": {"HSE06": 0.41, "HISS": 0.43, "TASK": 0.44, "r²SCAN": 0.42}}, "charge_states": [{"charge": "+4", "formation_energy_eV": {"HSE06": 5.24, "HISS": 4.39, "r²SCAN": 7.53}, "in_HSE06": {"net_spin_moment_mu_B": 1, "atoms": [{"atom": "N9", "bonds_angstrom": {"N15": 1.385, "Ga17": 2.057, "Ga30": 2.073, "Ga313": 2.143}, "bond_angles_degrees": [99.2, 101.9, 102.0, 106.8, 120.5, 123.7], "iao_charge": -0.51, "iao_charge_in_the_clean_stack": -0.86}, {"atom": "N15", "bonds_angstrom": {"N37": 1.263, "N9": 1.385}, "bond_angles_degrees": [120.6], "iao_charge": 0.07, "iao_charge_in_the_clean_stack": -0.86}, {"atom": "N1", "bonds_angstrom": {"Al305": 1.904, "Ga29": 1.921, "Ga25": 1.929}, "bond_angles_degrees": [115.0, 115.3, 116.6], "iao_charge": -0.63, "iao_charge_in_the_clean_stack": -0.91}, {"atom": "N37", "bonds_angstrom": {"N15": 1.263, "Ga57": 2.029, "Ga63": 2.136}, "bond_angles_degrees": [107.6, 118.2, 119.4], "iao_charge": -0.36, "iao_charge_in_the_clean_stack": -0.85}, {"atom": "Ga19", "bonds_angstrom": {"N7": 1.855, "N11": 1.862, "N35": 1.872}, "bond_angles_degrees": [117.2, 117.3, 119.3], "iao_charge": 0.91, "iao_charge_in_the_clean_stack": 0.85}, {"atom": "Ga28", "bonds_angstrom": {"N8": 1.859, "N4": 1.869, "N44": 1.873}, "bond_angles_degrees": [116.3, 117.8, 119.0], "iao_charge": 0.9, "iao_charge_in_the_clean_stack": 0.85}, {"atom": "Ga319", "bonds_angstrom": {"N291": 1.871, "N293": 1.874, "N300": 1.878}, "bond_angles_degrees": [118.1, 119.0, 122.0], "iao_charge": 0.9, "iao_charge_in_the_clean_stack": 0.85}, {"atom": "Ga49", "bonds_angstrom": {"N65": 1.869, "N41": 1.87, "N45": 1.874}, "bond_angles_degrees": [116.8, 116.9, 118.1], "iao_charge": 0.9, "iao_charge_in_the_clean_stack": 0.85}], "distances_across_the_defect_angstrom": {"N15–N37": 1.26, "N9–N15": 1.38, "N9–N37": 2.3, "N15–N1": 2.89, "N9–N1": 3.3, "N1–N37": 3.38}, "new_bonds_angstrom": {"N9–N15": 1.38, "N15–N37": 1.26}, "broken_bonds_angstrom": {"N15–Ga19": 3.79, "N15–Ga28": 3.1, "N15–Ga319": 3.81, "N37–Ga49": 2.86}, "largest_move_of_a_host_atom_angstrom": {"within 5 Å": 2.01, "beyond": 0.11}, "hirshfeld_spins": {"N1": 0.75}, "hyperfine_couplings_MHz": [{"atom": "Ga29", "isotope": "Ga-69", "isotropic": -114.9, "principal_values": [-116.9, -115.2, -112.6]}, {"atom": "Ga25", "isotope": "Ga-69", "isotropic": -110.8, "principal_values": [-112.9, -111.0, -108.4]}, {"atom": "N1", "isotope": "N-14", "isotropic": 31.2, "principal_values": [-7.9, -7.4, 108.9]}, {"atom": "Al305", "isotope": "Al-27", "isotropic": -27.4, "principal_values": [-29.4, -28.5, -24.2]}], "localised_orbitals": [{"eV": 0.64, "spin": "down", "filling": 0.0, "share_on_the_near_atoms": 0.83, "largest_shares": {"N1": 0.65}}, {"eV": 1.5, "spin": "up", "filling": 0.0, "share_on_the_near_atoms": 0.79, "largest_shares": {"N15": 0.29, "N37": 0.2, "N9": 0.07, "Ga28": 0.06}}, {"eV": 1.54, "spin": "down", "filling": 0.0, "share_on_the_near_atoms": 0.77, "largest_shares": {"N15": 0.27, "N37": 0.17, "Ga28": 0.07, "N9": 0.06}}], "included_correction_for_periodic_images_eV": 1.39, "near_atoms_angstrom": {"N15": [-0.64, -0.12, 0.22], "N37": [-0.46, -0.07, 1.47], "N9": [-1.46, 0.79, -0.42], "N1": [1.81, 1.05, -0.77], "Ga313": [-1.54, 0.86, -2.56], "Ga63": [-0.05, -1.88, 2.52], "N293": [0.07, 0.01, -3.18], "Ga17": [-1.57, 2.78, 0.08], "Ga25": [1.59, 2.8, 0.0], "Ga29": [3.22, -0.01, 0.0], "Al305": [1.64, 0.92, -2.66], "Ga30": [-3.3, -0.05, 0.05], "Ga57": [-1.76, 1.01, 2.61], "Ga49": [1.85, 1.1, 2.7], "Ga19": [1.9, -2.93, 0.1], "Ga28": [-1.92, -2.95, 0.1], "Ga319": [0.02, -1.86, -3.1], "N35": [1.57, -2.73, 1.93], "N45": [3.17, 0.0, 1.94], "N7": [3.19, -1.83, -0.66], "N41": [1.57, 2.79, 1.95], "N44": [-1.64, -2.78, 1.95], "N8": [-3.22, -1.85, -0.64], "N300": [-1.6, -2.82, -3.18], "N291": [1.63, -2.79, -3.27], "N65": [1.58, 0.94, 4.54], "N11": [1.58, -4.6, -0.65], "N4": [-1.59, -4.61, -0.68]}}, "change of HSE06's formation energy in a cell of twice the area, eV": 0.09, "higher_forms_without_the_electronic_search": {"HSE06": [{"eV_higher": 0.06, "net_spin_moment_mu_B": 1, "new_bonds_angstrom": {"N1–N15": 1.44, "N9–N15": 1.43, "N15–N37": 1.43}, "broken_bonds_angstrom": {"N15–Ga19": 3.91, "N15–Ga28": 3.92, "N15–Ga319": 4.04}}], "r²SCAN": [{"eV_higher": 0.1, "net_spin_moment_mu_B": 1, "new_bonds_angstrom": {"N1–N15": 1.41, "N15–N37": 1.27}, "broken_bonds_angstrom": {"N15–Ga19": 3.08, "N15–Ga28": 3.76, "N15–Ga319": 3.75, "N37–Ga57": 2.84}}, {"eV_higher": 0.17, "net_spin_moment_mu_B": 1, "new_bonds_angstrom": {"N1–N15": 1.47, "N9–N15": 1.45, "N15–N37": 1.44}, "broken_bonds_angstrom": {"N15–Ga19": 3.87, "N15–Ga28": 3.88, "N15–Ga319": 3.98}}]}}, {"charge": "+3", "formation_energy_eV": {"HSE06": 5.28, "HISS": 4.86, "r²SCAN": 7.08}, "in_HSE06": {"net_spin_moment_mu_B": 0, "atoms": [{"atom": "N9", "bonds_angstrom": {"N15": 1.391, "Ga30": 2.048, "Ga17": 2.053, "Ga313": 2.137}, "bond_angles_degrees": [98.3, 101.3, 102.6, 107.7, 120.2, 124.2], "iao_charge": -0.51, "iao_charge_in_the_clean_stack": -0.86}, {"atom": "N15", "bonds_angstrom": {"N37": 1.263, "N9": 1.391}, "bond_angles_degrees": [120.2], "iao_charge": 0.1, "iao_charge_in_the_clean_stack": -0.86}, {"atom": "N1", "bonds_angstrom": {"Al305": 1.817, "Ga29": 1.849, "Ga25": 1.858}, "bond_angles_degrees": [111.6, 112.0, 113.1], "iao_charge": -0.99, "iao_charge_in_the_clean_stack": -0.91}, {"atom": "N37", "bonds_angstrom": {"N15": 1.263, "Ga57": 2.016, "Ga63": 2.103}, "bond_angles_degrees": [108.9, 117.4, 119.1], "iao_charge": -0.36, "iao_charge_in_the_clean_stack": -0.85}, {"atom": "Ga19", "bonds_angstrom": {"N7": 1.851, "N11": 1.865, "N35": 1.877}, "bond_angles_degrees": [116.4, 117.5, 119.6], "iao_charge": 0.91, "iao_charge_in_the_clean_stack": 0.85}, {"atom": "Ga28", "bonds_angstrom": {"N8": 1.86, "N4": 1.871, "N44": 1.875}, "bond_angles_degrees": [116.2, 117.4, 118.8], "iao_charge": 0.89, "iao_charge_in_the_clean_stack": 0.85}, {"atom": "Ga319", "bonds_angstrom": {"N293": 1.868, "N291": 1.873, "N300": 1.884}, "bond_angles_degrees": [118.2, 118.2, 122.1], "iao_charge": 0.9, "iao_charge_in_the_clean_stack": 0.85}, {"atom": "Ga49", "bonds_angstrom": {"N41": 1.866, "N45": 1.87, "N65": 1.884}, "bond_angles_degrees": [116.1, 116.3, 118.6], "iao_charge": 0.91, "iao_charge_in_the_clean_stack": 0.85}], "distances_across_the_defect_angstrom": {"N15–N37": 1.26, "N9–N15": 1.39, "N9–N37": 2.3, "N15–N1": 2.79, "N9–N1": 3.19, "N1–N37": 3.28}, "new_bonds_angstrom": {"N9–N15": 1.39, "N15–N37": 1.26}, "broken_bonds_angstrom": {"N15–Ga19": 3.77, "N15–Ga28": 3.05, "N15–Ga319": 3.78, "N37–Ga49": 2.87}, "largest_move_of_a_host_atom_angstrom": {"within 5 Å": 2.0, "beyond": 0.1}, "localised_orbitals": [{"eV": -0.44, "spin": "both", "filling": 1.0, "share_on_the_near_atoms": 0.75, "largest_shares": {"N1": 0.59}}, {"eV": 1.9, "spin": "both", "filling": 0.0, "share_on_the_near_atoms": 0.77, "largest_shares": {"N15": 0.27, "N37": 0.17, "Ga28": 0.08, "N9": 0.06}}, {"eV": 2.22, "spin": "both", "filling": 0.0, "share_on_the_near_atoms": 0.62, "largest_shares": {"Ga19": 0.17, "N15": 0.12, "Ga28": 0.11, "Ga319": 0.08}}], "included_correction_for_periodic_images_eV": 0.75, "near_atoms_angstrom": {"N15": [-0.67, -0.16, 0.24], "N37": [-0.48, -0.09, 1.48], "N9": [-1.48, 0.77, -0.41], "N1": [1.69, 0.98, -0.72], "Ga313": [-1.53, 0.85, -2.54], "Ga63": [-0.05, -1.87, 2.51], "Ga25": [1.61, 2.7, -0.05], "Ga29": [3.14, 0.05, -0.05], "Al305": [1.64, 0.92, -2.54], "Ga17": [-1.55, 2.77, 0.07], "N293": [0.07, 0.02, -3.19], "Ga57": [-1.75, 1.01, 2.6], "Ga30": [-3.3, -0.05, 0.05], "Ga49": [1.84, 1.1, 2.67], "Ga19": [1.9, -2.91, 0.09], "Ga28": [-1.91, -2.94, 0.1], "Ga319": [0.02, -1.85, -3.07], "N35": [1.57, -2.73, 1.93], "N45": [3.17, 0.01, 1.94], "N7": [3.2, -1.82, -0.66], "N41": [1.57, 2.79, 1.94], "N8": [-3.22, -1.85, -0.64], "N44": [-1.65, -2.78, 1.95], "N300": [-1.59, -2.82, -3.17], "N291": [1.63, -2.79, -3.26], "N65": [1.58, 0.94, 4.53], "N11": [1.58, -4.59, -0.65], "N4": [-1.59, -4.61, -0.68]}}, "change of HSE06's formation energy in a cell of twice the area, eV": 0.1, "higher_forms_without_the_electronic_search": {"HSE06": [{"eV_higher": 0.14, "net_spin_moment_mu_B": 0, "new_bonds_angstrom": {"N1–N9": 1.54, "N9–N15": 1.53, "N9–N37": 1.55}, "broken_bonds_angstrom": {"N9–Ga17": 3.66, "N9–Ga30": 3.66, "N9–Ga313": 3.75}}], "r²SCAN": [{"eV_higher": 0.18, "net_spin_moment_mu_B": 0, "new_bonds_angstrom": {"N1–N9": 1.57, "N9–N15": 1.55, "N9–N37": 1.58}, "broken_bonds_angstrom": {"N9–Ga17": 3.62, "N9–Ga30": 3.62, "N9–Ga313": 3.7}}, {"eV_higher": 0.22, "net_spin_moment_mu_B": 0, "new_bonds_angstrom": {"N1–N15": 1.58, "N9–N15": 1.55, "N15–N37": 1.58}, "broken_bonds_angstrom": {"N15–Ga19": 3.6, "N15–Ga28": 3.61, "N15–Ga319": 3.7}}, {"eV_higher": 0.33, "net_spin_moment_mu_B": 0, "new_bonds_angstrom": {"N1–N37": 1.59, "N9–N37": 1.56, "N15–N37": 1.56}, "broken_bonds_angstrom": {"N37–Ga49": 3.57, "N37–Ga57": 3.58, "N37–Ga63": 3.58}}]}}, {"charge": "+2", "formation_energy_eV": {"HSE06": 6.29, "HISS": 6.49, "r²SCAN": 7.51}, "in_HSE06": {"net_spin_moment_mu_B": 1, "atoms": [{"atom": "N9", "bonds_angstrom": {"N37": 1.42, "N15": 1.431, "N1": 1.44}, "bond_angles_degrees": [118.1, 118.1, 118.7], "iao_charge": 0.27, "iao_charge_in_the_clean_stack": -0.86}, {"atom": "N15", "bonds_angstrom": {"N9": 1.431, "Ga19": 2.057, "Ga319": 2.14, "Ga28": 2.148}, "bond_angles_degrees": [96.1, 102.8, 102.9, 108.2, 121.8, 122.1], "iao_charge": -0.54, "iao_charge_in_the_clean_stack": -0.86}, {"atom": "N1", "bonds_angstrom": {"N9": 1.44, "Ga29": 2.067, "Al305": 2.075, "Ga25": 2.171}, "bond_angles_degrees": [97.0, 102.3, 103.5, 106.5, 121.1, 123.5], "iao_charge": -0.57, "iao_charge_in_the_clean_stack": -0.91}, {"atom": "N37", "bonds_angstrom": {"N9": 1.42, "Ga49": 2.059, "Ga63": 2.061, "Ga57": 2.287}, "bond_angles_degrees": [98.1, 98.2, 103.9, 113.5, 114.2, 125.7], "iao_charge": -0.53, "iao_charge_in_the_clean_stack": -0.85}, {"atom": "Ga17", "bonds_angstrom": {"N13": 1.938, "N5": 1.953, "N33": 1.965}, "bond_angles_degrees": [103.3, 108.3, 108.8], "iao_charge": 0.64, "iao_charge_in_the_clean_stack": 0.85}, {"atom": "Ga30", "bonds_angstrom": {"N2": 1.946, "N8": 1.953, "N46": 1.969}, "bond_angles_degrees": [103.0, 109.4, 109.9], "iao_charge": 0.65, "iao_charge_in_the_clean_stack": 0.85}, {"atom": "Ga313", "bonds_angstrom": {"N289": 1.934, "N302": 1.938, "N293": 1.955}, "bond_angles_degrees": [107.4, 110.3, 110.6], "iao_charge": 0.69, "iao_charge_in_the_clean_stack": 0.85}], "distances_across_the_defect_angstrom": {"N9–N37": 1.42, "N9–N15": 1.43, "N9–N1": 1.44, "N15–N37": 2.44, "N1–N37": 2.46, "N15–N1": 2.46}, "new_bonds_angstrom": {"N1–N9": 1.44, "N9–N15": 1.43, "N9–N37": 1.42}, "broken_bonds_angstrom": {"N9–Ga17": 3.61, "N9–Ga30": 3.6, "N9–Ga313": 3.62}, "largest_move_of_a_host_atom_angstrom": {"within 5 Å": 2.45, "beyond": 0.06}, "hirshfeld_spins": {"N9": 0.42, "N37": 0.11, "N15": 0.1, "N1": 0.09}, "hyperfine_couplings_MHz": [{"atom": "N9", "isotope": "N-14", "isotropic": 66.3, "principal_values": [35.3, 35.4, 128.3]}, {"atom": "Ga19", "isotope": "Ga-69", "isotropic": 80.1, "principal_values": [67.6, 68.7, 103.8]}, {"atom": "Ga29", "isotope": "Ga-69", "isotropic": 69.8, "principal_values": [58.4, 59.5, 91.5]}, {"atom": "N37", "isotope": "N-14", "isotropic": 6.4, "principal_values": [-0.4, 0.2, 19.4]}], "localised_orbitals": [{"eV": -0.39, "spin": "down", "filling": 1.0, "share_on_the_near_atoms": 0.49, "largest_shares": {"Ga17": 0.15, "Ga30": 0.14, "Ga313": 0.12, "N13": 0.05}}, {"eV": -0.1, "spin": "up", "filling": 1.0, "share_on_the_near_atoms": 0.61, "largest_shares": {"N9": 0.17, "N37": 0.08, "N15": 0.07, "N1": 0.07}}, {"eV": 1.84, "spin": "down", "filling": 0.0, "share_on_the_near_atoms": 0.81, "largest_shares": {"N9": 0.36, "N37": 0.1, "N15": 0.09, "N1": 0.08}}], "included_correction_for_periodic_images_eV": 0.38, "near_atoms_angstrom": {"N9": [0.41, -0.25, 0.15], "N37": [0.18, -0.11, 1.55], "N1": [1.36, 0.62, -0.48], "N15": [0.15, -1.52, -0.45], "Al305": [1.5, 0.87, -2.54], "Ga25": [1.5, 2.72, 0.04], "Ga319": [0.0, -1.76, -2.57], "Ga28": [-1.6, -2.68, 0.04], "Ga57": [-1.62, 0.93, 2.51], "N293": [-0.07, 0.06, -3.14], "Ga17": [-1.68, 2.68, -0.08], "Ga30": [-3.16, 0.11, -0.09], "Ga49": [1.67, 0.9, 2.55], "Ga63": [0.05, -1.91, 2.55], "Ga313": [-1.69, 0.98, -2.53], "Ga29": [3.24, -0.09, 0.04], "Ga19": [1.68, -2.79, 0.05], "N8": [-3.15, -1.76, -0.64], "N46": [-3.15, 0.0, 1.88], "N33": [-1.58, 2.73, 1.89], "N5": [-0.07, 3.62, -0.63], "N302": [-3.27, 0.04, -3.17], "N289": [-1.64, 2.78, -3.23], "N2": [-4.82, 0.95, -0.69], "N13": [-3.22, 3.72, -0.65]}}, "change of HSE06's formation energy in a cell of twice the area, eV": 0.03, "higher_forms_without_the_electronic_search": {"r²SCAN": [{"eV_higher": 0.08, "net_spin_moment_mu_B": 1, "new_bonds_angstrom": {"N1–N15": 1.46, "N9–N15": 1.45, "N15–N37": 1.44}, "broken_bonds_angstrom": {"N15–Ga19": 3.54, "N15–Ga28": 3.55, "N15–Ga319": 3.57}}, {"eV_higher": 0.15, "net_spin_moment_mu_B": 1, "new_bonds_angstrom": {"N1–N37": 1.47, "N9–N37": 1.45, "N15–N37": 1.45}, "broken_bonds_angstrom": {"N37–Ga49": 3.5, "N37–Ga57": 3.5, "N37–Ga63": 3.5}}, {"eV_higher": 0.25, "net_spin_moment_mu_B": 1, "new_bonds_angstrom": {"N9–N37": 1.2}, "broken_bonds_angstrom": {"N9–Ga17": 3.22, "N9–Ga30": 3.18, "N9–Ga313": 3.72}}]}}, {"charge": "+1", "formation_energy_eV": {"HSE06": 7.18, "HISS": 6.73, "r²SCAN": 7.44}, "in_HSE06": {"net_spin_moment_mu_B": 0, "atoms": [{"atom": "N9", "bonds_angstrom": {"Ga17": 1.931, "Ga30": 1.935, "Ga313": 1.949}, "bond_angles_degrees": [114.8, 115.1, 116.6], "iao_charge": -0.58, "iao_charge_in_the_clean_stack": -0.86}, {"atom": "N15", "bonds_angstrom": {"Ga19": 1.932, "Ga28": 1.935, "Ga319": 1.949}, "bond_angles_degrees": [114.8, 115.1, 116.7], "iao_charge": -0.58, "iao_charge_in_the_clean_stack": -0.86}, {"atom": "N1", "bonds_angstrom": {"Al305": 1.904, "Ga29": 1.938, "Ga25": 1.939}, "bond_angles_degrees": [115.0, 116.1, 116.1], "iao_charge": -0.62, "iao_charge_in_the_clean_stack": -0.91}, {"atom": "N37", "bonds_angstrom": {"Ga57": 1.938, "Ga63": 1.939, "Ga49": 1.94}, "bond_angles_degrees": [115.8, 115.9, 116.0], "iao_charge": -0.58, "iao_charge_in_the_clean_stack": -0.85}], "distances_across_the_defect_angstrom": {"N9–N37": 3.59, "N15–N37": 3.59, "N9–N1": 3.6, "N15–N1": 3.6, "N9–N15": 3.61, "N1–N37": 3.63}, "largest_move_of_a_host_atom_angstrom": {"within 5 Å": 0.26, "beyond": 0.03}, "hirshfeld_spins": {"N15": 0.76, "N9": 0.76, "N1": -0.75, "N37": -0.75}, "localised_orbitals": [{"eV": 1.26, "spin": "up", "filling": 0.0, "share_on_the_near_atoms": 0.81, "largest_shares": {"N1": 0.35, "N37": 0.34}}, {"eV": 1.32, "spin": "down", "filling": 0.0, "share_on_the_near_atoms": 0.82, "largest_shares": {"N15": 0.35, "N9": 0.34}}, {"eV": 1.71, "spin": "up", "filling": 0.0, "share_on_the_near_atoms": 0.82, "largest_shares": {"N37": 0.36, "N1": 0.36}}], "included_correction_for_periodic_images_eV": 0.1, "near_atoms_angstrom": {"N15": [0.0, -2.08, -0.71], "N9": [-1.8, 1.04, -0.71], "N1": [1.8, 1.04, -0.75], "N37": [-0.01, 0.0, 2.22], "N293": [0.03, 0.02, -3.17], "Ga29": [3.22, -0.03, 0.02], "Ga25": [1.58, 2.8, 0.02], "Ga319": [0.0, -1.84, -2.64], "Ga313": [-1.6, 0.92, -2.64], "Ga49": [1.63, 0.94, 2.61], "Al305": [1.6, 0.92, -2.64], "Ga19": [1.64, -2.78, 0.03], "Ga17": [-1.59, 2.81, 0.03], "Ga63": [-0.01, -1.9, 2.61], "Ga57": [-1.65, 0.95, 2.61], "Ga28": [-1.65, -2.79, 0.02], "Ga30": [-3.24, -0.03, 0.02]}}, "change of HSE06's formation energy in a cell of twice the area, eV": -0.01, "higher_forms_without_the_electronic_search": {"HSE06": [{"eV_higher": 0.05, "net_spin_moment_mu_B": 4}], "r²SCAN": [{"eV_higher": 0.06, "net_spin_moment_mu_B": 4}, {"eV_higher": 0.48, "net_spin_moment_mu_B": 0, "new_bonds_angstrom": {"N9–N15": 1.39, "N15–N37": 1.38}, "broken_bonds_angstrom": {"N15–Ga19": 3.4, "N15–Ga28": 3.08, "N15–Ga319": 3.43}}, {"eV_higher": 0.56, "net_spin_moment_mu_B": 0, "new_bonds_angstrom": {"N1–N9": 1.57, "N9–N15": 1.55, "N9–N37": 1.59}, "broken_bonds_angstrom": {"N9–Ga17": 3.35, "N9–Ga30": 3.33, "N9–Ga313": 3.34}}, {"eV_higher": 0.59, "net_spin_moment_mu_B": 0, "new_bonds_angstrom": {"N9–N37": 1.2}, "broken_bonds_angstrom": {"N9–Ga17": 3.14, "N9–Ga30": 3.12, "N9–Ga313": 3.56, "N37–Ga57": 2.38}}, {"eV_higher": 0.92, "net_spin_moment_mu_B": 2, "new_bonds_angstrom": {"N9–N37": 1.42, "N15–N37": 1.42}, "broken_bonds_angstrom": {"N37–Ga49": 3.6, "N37–Ga57": 3.36, "N37–Ga63": 3.35}}, {"eV_higher": 1.39, "net_spin_moment_mu_B": 0}, {"eV_higher": 1.99, "net_spin_moment_mu_B": 0, "new_bonds_angstrom": {"N9–N37": 1.29}, "broken_bonds_angstrom": {"N9–Ga17": 2.61, "N9–Ga30": 2.51, "N9–Ga313": 3.77}}]}}, {"charge": "0", "formation_energy_eV": {"HSE06": 7.89, "HISS": 8.17, "r²SCAN": 7.47}, "in_HSE06": {"net_spin_moment_mu_B": 3, "atoms": [{"atom": "N9", "bonds_angstrom": {"Ga17": 1.914, "Ga30": 1.916, "Ga313": 1.925}, "bond_angles_degrees": [113.8, 114.1, 115.7], "iao_charge": -0.65, "iao_charge_in_the_clean_stack": -0.86}, {"atom": "N15", "bonds_angstrom": {"Ga19": 1.914, "Ga28": 1.917, "Ga319": 1.926}, "bond_angles_degrees": [113.9, 114.2, 115.7], "iao_charge": -0.65, "iao_charge_in_the_clean_stack": -0.86}, {"atom": "N1", "bonds_angstrom": {"Al305": 1.877, "Ga29": 1.914, "Ga25": 1.915}, "bond_angles_degrees": [114.1, 115.0, 115.0], "iao_charge": -0.72, "iao_charge_in_the_clean_stack": -0.91}, {"atom": "N37", "bonds_angstrom": {"Ga57": 1.913, "Ga49": 1.914, "Ga63": 1.914}, "bond_angles_degrees": [114.8, 114.8, 114.8], "iao_charge": -0.68, "iao_charge_in_the_clean_stack": -0.85}], "distances_across_the_defect_angstrom": {"N9–N37": 3.48, "N15–N37": 3.48, "N9–N1": 3.5, "N15–N1": 3.5, "N1–N37": 3.51, "N9–N15": 3.51}, "largest_move_of_a_host_atom_angstrom": {"within 5 Å": 0.2, "beyond": 0.02}, "hirshfeld_spins": {"N15": 0.63, "N9": 0.62, "N1": 0.58, "N37": 0.57}, "hyperfine_couplings_MHz": [{"atom": "N15", "isotope": "N-14", "isotropic": 12.9, "principal_values": [1.8, 1.8, 35.1]}, {"atom": "N9", "isotope": "N-14", "isotropic": 13.0, "principal_values": [2.0, 2.0, 34.8]}, {"atom": "N37", "isotope": "N-14", "isotropic": 13.1, "principal_values": [3.1, 3.1, 33.1]}, {"atom": "N1", "isotope": "N-14", "isotropic": 11.8, "principal_values": [1.6, 1.7, 32.2]}], "localised_orbitals": [{"eV": 0.5, "spin": "down", "filling": 1.0, "share_on_the_near_atoms": 0.78, "largest_shares": {"N37": 0.2, "N1": 0.19, "N9": 0.15, "N15": 0.14}}, {"eV": 1.76, "spin": "down", "filling": 0.0, "share_on_the_near_atoms": 0.82, "largest_shares": {"N1": 0.35, "N37": 0.34}}, {"eV": 1.87, "spin": "down", "filling": 0.0, "share_on_the_near_atoms": 0.83, "largest_shares": {"N15": 0.25, "N9": 0.18, "N37": 0.17, "N1": 0.14}}, {"eV": 1.96, "spin": "down", "filling": 0.0, "share_on_the_near_atoms": 0.83, "largest_shares": {"N9": 0.34, "N15": 0.33}}], "included_correction_for_periodic_images_eV": 0.0, "near_atoms_angstrom": {"N1": [1.74, 1.01, -0.73], "N9": [-1.76, 1.01, -0.68], "N37": [-0.01, 0.0, 2.14], "N15": [0.0, -2.03, -0.69], "Al305": [1.58, 0.92, -2.59], "Ga29": [3.18, -0.02, 0.02], "Ga313": [-1.59, 0.92, -2.6], "Ga49": [1.61, 0.93, 2.58], "Ga319": [0.0, -1.83, -2.6], "Ga25": [1.57, 2.77, 0.01], "Ga57": [-1.62, 0.93, 2.58], "Ga63": [-0.01, -1.86, 2.58], "N293": [0.03, 0.02, -3.19], "Ga19": [1.62, -2.76, 0.03], "Ga17": [-1.58, 2.78, 0.03], "Ga30": [-3.21, -0.02, 0.02], "Ga28": [-1.63, -2.76, 0.02]}}, "change of HSE06's formation energy in a cell of twice the area, eV": 0.0, "higher_forms_without_the_electronic_search": {"HSE06": [{"eV_higher": 0.06, "net_spin_moment_mu_B": 1}], "r²SCAN": [{"eV_higher": 0.14, "net_spin_moment_mu_B": 1}]}}, {"charge": "−1", "formation_energy_eV": {"HSE06": 9.22, "HISS": 9.74, "r²SCAN": 8.38}, "in_HSE06": {"net_spin_moment_mu_B": 2, "atoms": [{"atom": "N9", "bonds_angstrom": {"Ga17": 1.922, "Ga30": 1.922, "Ga313": 1.93}, "bond_angles_degrees": [115.4, 116.0, 116.6], "iao_charge": -0.58, "iao_charge_in_the_clean_stack": -0.86}, {"atom": "N15", "bonds_angstrom": {"Ga19": 1.922, "Ga28": 1.923, "Ga319": 1.93}, "bond_angles_degrees": [115.5, 116.0, 116.5], "iao_charge": -0.58, "iao_charge_in_the_clean_stack": -0.86}, {"atom": "N1", "bonds_angstrom": {"Al305": 1.802, "Ga29": 1.859, "Ga25": 1.86}, "bond_angles_degrees": [112.0, 114.7, 114.8], "iao_charge": -0.97, "iao_charge_in_the_clean_stack": -0.91}, {"atom": "N37", "bonds_angstrom": {"Ga57": 1.858, "Ga63": 1.858, "Ga49": 1.869}, "bond_angles_degrees": [113.0, 113.1, 114.0], "iao_charge": -0.9, "iao_charge_in_the_clean_stack": -0.85}], "distances_across_the_defect_angstrom": {"N1–N37": 3.46, "N9–N37": 3.47, "N15–N37": 3.48, "N9–N1": 3.52, "N15–N1": 3.53, "N9–N15": 3.61}, "largest_move_of_a_host_atom_angstrom": {"within 5 Å": 0.26, "beyond": 0.05}, "hirshfeld_spins": {"N15": 0.74, "N9": 0.74}, "hyperfine_couplings_MHz": [{"atom": "N15", "isotope": "N-14", "isotropic": 18.9, "principal_values": [-0.5, -0.4, 57.6]}, {"atom": "N9", "isotope": "N-14", "isotropic": 18.9, "principal_values": [-0.5, -0.3, 57.5]}, {"atom": "N37", "isotope": "N-14", "isotropic": 4.3, "principal_values": [2.5, 2.9, 7.4]}, {"atom": "N1", "isotope": "N-14", "isotropic": 3.1, "principal_values": [1.5, 1.8, 5.9]}], "localised_orbitals": [{"eV": 0.45, "spin": "up", "filling": 1.0, "share_on_the_near_atoms": 0.71, "largest_shares": {"N37": 0.33, "N1": 0.26}}, {"eV": 0.45, "spin": "down", "filling": 1.0, "share_on_the_near_atoms": 0.72, "largest_shares": {"N37": 0.29, "N1": 0.26}}, {"eV": 0.82, "spin": "up", "filling": 1.0, "share_on_the_near_atoms": 0.76, "largest_shares": {"N1": 0.37, "N37": 0.29}}, {"eV": 1.05, "spin": "down", "filling": 1.0, "share_on_the_near_atoms": 0.78, "largest_shares": {"N1": 0.36, "N37": 0.32}}, {"eV": 2.24, "spin": "down", "filling": 0.0, "share_on_the_near_atoms": 0.83, "largest_shares": {"N15": 0.32, "N9": 0.32, "N37": 0.05}}, {"eV": 2.54, "spin": "down", "filling": 0.0, "share_on_the_near_atoms": 0.83, "largest_shares": {"N9": 0.36, "N15": 0.36}}], "included_correction_for_periodic_images_eV": 0.08, "near_atoms_angstrom": {"N37": [-0.03, -0.02, 2.08], "N1": [1.71, 0.99, -0.74], "N9": [-1.81, 1.04, -0.71], "N15": [0.0, -2.09, -0.71], "Ga49": [1.54, 0.89, 2.55], "Ga29": [3.13, 0.03, -0.01], "Ga25": [1.59, 2.7, -0.01], "Al305": [1.6, 0.93, -2.53], "Ga57": [-1.57, 0.89, 2.58], "Ga63": [-0.01, -1.81, 2.58], "Ga313": [-1.58, 0.92, -2.62], "Ga319": [0.01, -1.82, -2.62], "N293": [0.04, 0.02, -3.19], "Ga19": [1.64, -2.75, 0.05], "Ga17": [-1.57, 2.79, 0.04], "Ga30": [-3.22, -0.03, 0.04], "Ga28": [-1.63, -2.78, 0.04]}}, "change of HSE06's formation energy in a cell of twice the area, eV": 0.03, "higher_forms_without_the_electronic_search": {"r²SCAN": [{"eV_higher": 0.67, "net_spin_moment_mu_B": 0}, {"eV_higher": 2.12, "net_spin_moment_mu_B": 0, "new_bonds_angstrom": {"N9–N13": 1.68}, "broken_bonds_angstrom": {"N13–Ga24": 2.97}}, {"eV_higher": 2.4, "net_spin_moment_mu_B": 0, "new_bonds_angstrom": {"N9–Ga57": 2.06, "N37–N73": 1.7}, "broken_bonds_angstrom": {"Ga57–N73": 2.73}}]}}, {"charge": "−2", "formation_energy_eV": {"HSE06": 11.03, "HISS": 12.0, "r²SCAN": 9.71}, "in_HSE06": {"net_spin_moment_mu_B": 1, "atoms": [{"atom": "N9", "bonds_angstrom": {"Ga30": 1.919, "Ga17": 1.92, "Ga313": 1.926}, "bond_angles_degrees": [115.8, 115.8, 117.4], "iao_charge": -0.57, "iao_charge_in_the_clean_stack": -0.86}, {"atom": "N15", "bonds_angstrom": {"Ga28": 1.846, "Ga319": 1.85, "Ga19": 1.853}, "bond_angles_degrees": [112.5, 113.8, 114.2], "iao_charge": -0.91, "iao_charge_in_the_clean_stack": -0.86}, {"atom": "N1", "bonds_angstrom": {"Al305": 1.796, "Ga25": 1.846, "Ga29": 1.85}, "bond_angles_degrees": [113.5, 114.9, 116.1], "iao_charge": -0.98, "iao_charge_in_the_clean_stack": -0.91}, {"atom": "N37", "bonds_angstrom": {"Ga57": 1.841, "Ga63": 1.85, "Ga49": 1.85}, "bond_angles_degrees": [114.9, 115.4, 115.4], "iao_charge": -0.92, "iao_charge_in_the_clean_stack": -0.85}], "distances_across_the_defect_angstrom": {"N15–N37": 3.46, "N15–N1": 3.49, "N9–N15": 3.52, "N9–N37": 3.53, "N1–N37": 3.54, "N9–N1": 3.55}, "largest_move_of_a_host_atom_angstrom": {"within 5 Å": 0.26, "beyond": 0.07}, "hirshfeld_spins": {"N9": 0.75}, "hyperfine_couplings_MHz": [{"atom": "N9", "isotope": "N-14", "isotropic": 38.5, "principal_values": [-0.5, -0.4, 116.4]}, {"atom": "Ga30", "isotope": "Ga-69", "isotropic": -107.4, "principal_values": [-108.9, -108.4, -104.9]}, {"atom": "Ga313", "isotope": "Ga-69", "isotropic": -100.9, "principal_values": [-106.2, -102.7, -93.9]}, {"atom": "Ga17", "isotope": "Ga-69", "isotropic": -104.4, "principal_values": [-105.7, -105.6, -102.0]}], "localised_orbitals": [{"eV": 1.31, "spin": "up", "filling": 1.0, "share_on_the_near_atoms": 0.78, "largest_shares": {"N37": 0.35, "N1": 0.32}}, {"eV": 1.37, "spin": "up", "filling": 1.0, "share_on_the_near_atoms": 0.79, "largest_shares": {"N15": 0.46, "N1": 0.15, "N37": 0.07}}, {"eV": 1.37, "spin": "down", "filling": 1.0, "share_on_the_near_atoms": 0.78, "largest_shares": {"N37": 0.36, "N1": 0.31}}, {"eV": 1.45, "spin": "down", "filling": 1.0, "share_on_the_near_atoms": 0.79, "largest_shares": {"N15": 0.45, "N1": 0.16, "N37": 0.07}}, {"eV": 2.79, "spin": "down", "filling": 0.0, "share_on_the_near_atoms": 0.83, "largest_shares": {"N9": 0.68}}], "included_correction_for_periodic_images_eV": 0.36, "near_atoms_angstrom": {"N15": [-0.02, -1.99, -0.67], "N1": [1.74, 1.02, -0.74], "N37": [-0.02, 0.01, 2.16], "N9": [-1.81, 1.04, -0.71], "Ga29": [3.11, 0.02, -0.01], "Ga319": [0.01, -1.84, -2.52], "Ga49": [1.55, 0.9, 2.56], "Ga63": [-0.01, -1.8, 2.55], "Ga19": [1.55, -2.72, 0.0], "Al305": [1.6, 0.92, -2.53], "Ga25": [1.6, 2.71, -0.01], "Ga57": [-1.57, 0.9, 2.59], "Ga28": [-1.56, -2.75, 0.0], "Ga313": [-1.56, 0.91, -2.61], "N293": [0.04, 0.02, -3.2], "Ga17": [-1.56, 2.79, 0.05], "Ga30": [-3.2, -0.05, 0.03]}}, "change of HSE06's formation energy in a cell of twice the area, eV": 0.04}, {"charge": "−3", "formation_energy_eV": {"HSE06": 13.26, "HISS": 14.69, "r²SCAN": 11.46}, "in_HSE06": {"net_spin_moment_mu_B": 0, "atoms": [{"atom": "N9", "bonds_angstrom": {"Ga17": 1.84, "Ga30": 1.84, "Ga313": 1.844}, "bond_angles_degrees": [113.6, 113.8, 115.9], "iao_charge": -0.92, "iao_charge_in_the_clean_stack": -0.86}, {"atom": "N15", "bonds_angstrom": {"Ga19": 1.84, "Ga28": 1.841, "Ga319": 1.845}, "bond_angles_degrees": [113.7, 113.8, 115.6], "iao_charge": -0.92, "iao_charge_in_the_clean_stack": -0.86}, {"atom": "N1", "bonds_angstrom": {"Al305": 1.791, "Ga29": 1.839, "Ga25": 1.841}, "bond_angles_degrees": [114.8, 115.9, 115.9], "iao_charge": -0.99, "iao_charge_in_the_clean_stack": -0.91}, {"atom": "N37", "bonds_angstrom": {"Ga57": 1.838, "Ga49": 1.838, "Ga63": 1.839}, "bond_angles_degrees": [117.0, 117.1, 117.2], "iao_charge": -0.92, "iao_charge_in_the_clean_stack": -0.85}], "distances_across_the_defect_angstrom": {"N9–N15": 3.5, "N9–N1": 3.52, "N15–N1": 3.52, "N15–N37": 3.54, "N9–N37": 3.54, "N1–N37": 3.62}, "largest_move_of_a_host_atom_angstrom": {"within 5 Å": 0.29, "beyond": 0.11}, "localised_orbitals": [{"eV": 1.0, "spin": "both", "filling": 1.0, "share_on_the_near_atoms": 0.72, "largest_shares": {"N37": 0.18, "N9": 0.15, "N1": 0.15, "N15": 0.13}}, {"eV": 1.67, "spin": "both", "filling": 1.0, "share_on_the_near_atoms": 0.78, "largest_shares": {"N37": 0.43, "N1": 0.18, "N9": 0.07}}, {"eV": 1.78, "spin": "both", "filling": 1.0, "share_on_the_near_atoms": 0.8, "largest_shares": {"N15": 0.3, "N1": 0.24, "N9": 0.11, "N37": 0.05}}, {"eV": 1.88, "spin": "both", "filling": 1.0, "share_on_the_near_atoms": 0.78, "largest_shares": {"N9": 0.35, "N15": 0.21, "N1": 0.11}}], "included_correction_for_periodic_images_eV": 0.83, "near_atoms_angstrom": {"N15": [0.0, -2.02, -0.67], "N9": [-1.75, 1.01, -0.67], "N1": [1.77, 1.03, -0.74], "N37": [0.0, 0.0, 2.24], "Ga319": [0.0, -1.82, -2.51], "Ga313": [-1.58, 0.92, -2.51], "Al305": [1.58, 0.92, -2.52], "Ga29": [3.12, 0.02, -0.01], "Ga25": [1.58, 2.71, -0.01], "Ga63": [-0.01, -1.81, 2.55], "Ga57": [-1.57, 0.9, 2.55], "Ga49": [1.56, 0.9, 2.56], "Ga19": [1.55, -2.73, 0.01], "Ga30": [-3.14, 0.02, -0.01], "Ga17": [-1.59, 2.72, 0.0], "Ga28": [-1.56, -2.74, -0.01], "N293": [0.03, 0.02, -3.2]}}, "change of HSE06's formation energy in a cell of twice the area, eV": 0.03}], "to_add_to_HSE06's_formation_energies_eV": {"with Ga from GaN that is in equilibrium with the element N": -1.12}, "agreement_of_the_functionals": {"formation_energies_of_one_sign": "8 of 8"}, "run_times": ["r²SCAN relaxation in our DFT code, 33 runs (319 to 320 atoms): 90 to 970 s each on 16 vCPUs (AMD EPYC, AMD EPYC 9755, Intel Xeon, Intel Xeon Platinum 8259CL).", "search of the defect's forms with the learned potential PET-MAD, 2 runs (319 atoms): 479 to 532 s each on 16 vCPUs (AMD EPYC).", "r²SCAN single point with a search for lower states in our DFT code, 9 runs (319 to 320 atoms): 120 to 649 s each on 32 vCPUs (AMD EPYC, Intel Xeon).", "r²SCAN rough single points on the proposed forms in our DFT code, 4 runs (319 atoms): 295 to 431 s each on 16 vCPUs (AMD EPYC 9755, Intel Xeon, Intel Xeon 6975P-C).", "r²SCAN relaxation in our DFT code, 27 runs (319 atoms): 140 to 1,974 s each on 32 vCPUs (AMD EPYC, AMD EPYC 9755, Intel Xeon).", "relaxations with a learned potential, and not DFT, 16 runs (319 atoms): 7 to 18 s each on one shared H100.", "HSE06 relaxation in our DFT code, 14 runs (319 to 320 atoms): 226 to 2,394 s each on 32 vCPUs (AMD EPYC, AMD EPYC 9755, Intel Xeon).", "HSE06 single point with a search for lower states in our DFT code (320 atoms): 52 s on one H200.", "HSE06 single point with a search for lower states in our DFT code, 21 runs (319 atoms): 55 to 240 s each on one H100.", "HISS single point with a search for lower states in our DFT code, 8 runs (319 atoms): 67 to 234 s each on one H100.", "HISS single point with a search for lower states in our DFT code (320 atoms): 78 s on one H200.", "TASK single point with a search for lower states in our DFT code, 9 runs (319 to 320 atoms): 158 to 871 s each on 32 vCPUs (AMD EPYC, Intel Xeon).", "HSE06 relaxation in our DFT code (640 atoms): 900 s on 60 vCPUs (AMD EPYC).", "HSE06 relaxation in our DFT code, 8 runs (639 atoms): 51 to 160 s each on one H100."]}